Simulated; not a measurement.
{"formula": "VPt14Zn", "space_group": "P4/mmm", "property": "orbital make-up of the electronic states", "method": {"name": "r²SCAN, with Löwdin's projections of the states", "program": "our DFT code", "known_error": "In our tests on 61 crystals, our DFT code and VASP agreed within 0.05 eV on a centre and 1 point on a share nine times in ten, but another choice of orbitals often changes a share by 10 to 60% of itself, and typically moves a centre by 0.1 eV, or by 0.3 for an early metal's d and 0.7 for a metal's p."}, "notes": ["Our DFT code projects the states on free atoms' orbitals, made orthogonal by Löwdin's method, and our own script averages over energy, so counts and shares are approximate.", "The values leave out spin–orbit coupling.", "The remaining notes are on the crystal's structure and ground state.", "r²SCAN can give a metal moments that are too large, or that the real one lacks, and can choose the wrong order."], "values": {"filled_shells": null, "shares_at_the_fermi_level_percent": null}, "structure": {"cell": {"a": 5.515, "c": 7.892}, "sites": [["V", "1a", 0, 0, 0], ["Pt", "1b", 0, 0, 0.5], ["Pt", "1d", 0.5, 0.5, 0.5], ["Pt", "2e", 0, 0.5, 0.5], ["Pt", "2f", 0, 0.5, 0], ["Pt", "8r", 0.2482, 0.2482, 0.2416], ["Zn", "1c", 0.5, 0.5, 0]], "relaxed_in": "r²SCAN", "starting_structure": "a calculated one from the Alexandria database"}, "ground_state": {"method": "r²SCAN", "program": "our DFT code", "energy_above_hull_meV_per_atom": 26, "magnetic_order": "antiferromagnetic"}, "notes_on_the_results": {"notes": ["A run for this analysis departs from the ground state's: a moment differs by 1.07 μB. So one of the two isn't converged, or they are in different states. For that reason its figures, which follow, don't count as the crystal's values. Filled states per atom, of the shells that this analysis covers, with their centre, and in brackets their mean energies around the 10% and the 90% mark: V 3d, 3.7 electrons at −2.57 eV (−5.82 to −0.38); Pt 5d, 8.9 electrons at −3.50 eV (−6.18 to −0.80); Zn 3d, 10.0 electrons at −7.21 eV (−7.57 to −5.74). Energies are from the Fermi level, and states are counted down to −12 eV, or −17 for V 3d and Zn 3d. A shell may have gaps between its marks, and a little weight in a distant band can pull either one far out.", "A run for this analysis departs from the ground state's: a moment differs by 1.07 μB. So one of the two isn't converged, or they are in different states. For that reason its figures, which follow, don't count as the crystal's values. States at the Fermi level, per eV and per atom of each element: V 3d 1.270, Pt 5d 1.091 and Zn 3d 0.013. So the states there are 7% V 3d, 86% Pt 5d and 7% in other orbitals. All the states, of both spins, per eV and atom: 1.112 at the Fermi level. Below it they average 1.199 over 0.3 eV and 1.093 over 1.5 eV, and above it 0.937 and 0.684. Within 1.5 eV of the Fermi level, and averaged over about 0.1 eV, that density is highest (1.30) at −1.45 eV. It is lowest (0.36) at the upper end of that range."]}, "run_times": {"this_property": ["Our DFT code, r²SCAN single point with density of states, 4 runs (32 atoms, 720-point k-mesh for the density of states, spin-polarised): from 4.8 min (147 k-points) to 11 min (400 k-points) on 16 vCPUs (Intel Xeon), summing to 27 min."]}}